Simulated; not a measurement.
{"formula": "LaMnC2", "space_group": "Amm2", "property": "relaxed structure and formation energy", "method": {"name": "r²SCAN", "program": "dft", "known_error": "On magnetic metals in our tests, it missed measured formation enthalpies by 0.08 eV per atom and volumes by 2% on average. Its competing phases and elements may have used any of our builds. Put on one zero, their energies agreed within 0.13 meV per atom in nine of ten, but about one magnetic run in fifty ended in another state."}, "notes": ["A learned potential took the relaxation's first steps, and DFT finished it. No distortion of lower symmetry was looked for, except any that an order of spins or orbitals brings, so the crystal may be unstable against one.", "The hull is built from a list of measured and predicted phases of these elements, in the same method. Most of those were relaxed by a learned potential and then loosely by DFT, which in a few left the potential's cell as it was.", "In our tests the cohesive energies of 22 transition metals missed by 0.4 eV per atom on average, and a compound carries its elements' errors in proportion.", "The states at the Fermi level are averaged over about 0.1 eV.", "r²SCAN can give a metal moments that are too large, or that the real one lacks, and can choose the wrong order."], "values": {"formation_energy_eV_per_atom": -0.292, "energy_above_hull_meV_per_atom": 4, "cohesive_energy_eV_per_atom": 5.89, "band_gap_eV": 0.0, "states_at_fermi_level_per_eV_per_atom": 0.23, "unenhanced_sommerfeld_coefficient_mJ_per_K2_per_mol_of_atoms": 0.54, "density_g_per_cm3": 6.18, "volume_Å3_per_atom": 14.64, "magnetic_order": "ferromagnetic", "kind_of_order_is_decided_in_this_method": true, "net_moment_μB_per_formula_unit": 2.33, "dimensions_of_bonding": 3, "is_polar": true, "nearest_neighbours_Å": {"C–C": 1.41, "Mn–C": 2.03, "La–C": 2.77}, "neighbours": {"La": "8 C (4 at 2.77 and 4 at 2.92 Å), 6 Mn (4 at 3.14 and 2 at 3.22 Å) and 6 La (4 at 3.90 and 2 at 4.01 Å)", "Mn": "4 C (2 at 2.03 and 2 at 2.05 Å) and 6 La (4 at 3.14 and 2 at 3.22 Å)", "C": "1 C at 1.41 Å, 2 Mn at 2.03 and 2.05 Å and 4 La (2 at 2.77 and 2 at 2.92 Å)"}, "shortest_distances_of_other_pairs_Å": {"Mn–Mn": 3.9}, "lowest_mixture_of_other_formulas": [{"formula": "La11Mn3C18", "space_group": "R-3", "share_of_atoms": 0.727, "formation_energy_eV_per_atom": -0.378, "structure_is_from": "the Materials Project"}, {"formula": "Mn2C", "space_group": "Pnnm", "share_of_atoms": 0.273, "formation_energy_eV_per_atom": -0.077, "structure_is_by_analogy": true}], "energy_above_that_mixture_meV_per_atom": 4}, "structure": {"cell": {"a": 4.009, "b": 4.7, "c": 6.217}, "sites": [["La", "2a", 0, 0, 0], ["Mn", "2b", 0.5, 0, 0.4052], ["C", "4e", 0.5, 0.1495, 0.7148]], "relaxed_in": "r²SCAN", "before_relaxation": {"source": "a calculated one from the Alexandria database", "space_group": "Amm2", "cell": {"a": 4.194, "b": 4.597, "c": 5.854}, "sites": [["La", "2a", 0, 0, 0], ["Mn", "2b", 0.5, 0, 0.4012], ["C", "4e", 0.5, 0.1549, 0.7253]]}}, "notes_on_the_results": {"notes": ["Through its 8 C, La shares faces with 2 La, edges with 4 La and 8 Mn, and corners with 8 La. Through its 4 C, Mn shares edges with 8 La, and corners with 4 Mn (Mn–C–Mn 146°).", "The formation energy is relative to double hcp La, antiferromagnetic δ-Mn (lower in r²SCAN than its usual form) and graphite.", "Another structure of this formula, one built by analogy with a form of LaCoC₂, in space group Cc, lies 9 meV per atom above the crystal.", "The relaxed crystal is itself among the listed phases, one built by analogy with a form of LaNiC₂.", "Its electrons could fill whole bands, but these overlap the next by at least 1.12 eV."]}, "run_times": {"relaxation_and_ground_state": ["The learned potential PET-OMat, first guess at the structure, which DFT may not use (4 atoms): 7 s on 4 vCPUs (Intel Xeon).", "r²SCAN single point, 16 runs: from 8 s (4 atoms, 150 k-points, spin-polarised) to 20 s (8 atoms, 360 k-points, spin-polarised, light settings) on 4 vCPUs (AMD EPYC), summing to 3.8 min.", "r²SCAN single point, 7 runs (spin-polarised): from 9 s (8 atoms, 504 k-points, light settings) to 47 s (16 atoms, 1,008 k-points) on 16 vCPUs (AMD EPYC), summing to 2.0 min.", "r²SCAN relaxation, 6 runs (spin-polarised): from 11 s (8 atoms, 320 k-points, 5 steps) to 35 s (4 atoms, 4,032 k-points, 4 steps) on 16 vCPUs (AMD EPYC), summing to 2.2 min.", "r²SCAN single point with band energies (4 atoms, 4,032 k-points, bands at 581 k-points, spin-polarised): 20 s on 16 vCPUs (AMD EPYC).", "Together these used 87 vCPU-minutes."]}}